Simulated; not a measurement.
{"formula": "Y4Rh", "space_group": "I4_1/amd", "property": "Bader charges", "method": {"name": "r²SCAN, with Bader's analysis of an all-electron density by linearised augmented plane waves (LAPW), on the structure that was relaxed by PAW", "program": "The DFT code, after a first analysis in the DFT code", "known_error": "LAPW is used since a first analysis by PAW showed a very flat density between the atoms. There a small change of the density can create, remove or multiply the electrons outside the atoms, and the DFT code warns that even a small error or strain can change an atom's charge by over 1 e. We give no figure for LAPW's own error, and these values are for one functional, one volume and one k-mesh, and for its default basis. A larger basis can still change or remove a faint maximum."}, "notes": ["A Bader charge is not an oxidation state: in a salt it's usually smaller, and in an alloy it also counts how the atoms share the space.", "Our own script averages the atoms' charges, and gives any maximum of the density on a bond between two like atoms of a non-metal or metalloid to those atoms.", "Electrons between the atoms, as in an electride, count as an atom's unless the density has a maximum there."], "caution": "The crystal's structure or ground state is in some doubt; see the notes after the results.", "structure": {"origin_choice": 2, "cell": {"a": 8.553, "c": 8.191}, "sites": [["Y", "16h", 0, 0.0497, 0.2092], ["Rh", "4a", 0, 0.75, 0.125]], "relaxed_in": "r²SCAN", "starting_structure": "a calculated one from the Alexandria database"}, "values": {"mean_charges_e": {"Y": 0.8, "Rh": -3.07}, "mean_basin_volumes_Å3": {"Y": 27.1, "Rh": 39.8}, "electrons_outside_the_atoms_per_formula_unit": 0.14}, "ground_state": {"method": "r²SCAN", "program": "dft", "energy_above_hull_meV_per_atom": 39, "magnetic_order": "ferromagnetic", "kind_of_order_is_decided_in_this_method": false}, "notes_on_the_results": {"notes": ["The density has maxima away from the nuclei, whose 0.14 electrons per formula unit belong to no atom.", "Those maxima are faint: on the way to a nearby nucleus the density falls by at most 0.5%. The charges of a formula unit's atoms add up to the electrons outside the atoms, and so depend on them too.", "No other run in this record confirms LAPW's figures.", "The LAPW run was spin-polarised, and its cell of 10 atoms ended with an absolute magnetisation of 2.14 μB, for the first analysis's 2.13. Its warning lost_moment compares with the moments that it began with.", "The remaining notes are on the crystal's structure and ground state.", "The crystal's relaxation began in space group I-42d with 10 atoms in the primitive cell, and ended within 0.03 Å of the higher symmetry of space group I4_1/amd.", "Another structure of this formula, one built by analogy with a form of Nd₄Rh, in space group Pm, lies 13 meV per atom below the crystal.", "The magnetic order is undecided, since a rougher run with opposed spins, which are slight within the atomic spheres, ended near or below parallel spins and wasn't followed up. DFT often gives a metal weak moments that the real one lacks, so this one's may not be real."]}, "run_times": {"this_property": ["r²SCAN single point with Bader charges (10 atoms, 7×7×7 k-mesh, spin-polarised): 39 s on 16 vCPUs (AMD EPYC).", "r²SCAN all-electron LAPW single point with Bader charges (10 atoms, 7×7×7 k-mesh, spin-polarised): 4.5 min on 16 vCPUs (Intel Xeon).", "Together these used 82 vCPU-minutes."]}}